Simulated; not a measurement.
{"formula": "Hf4AuSb", "space_group": "C2/m", "property": "orbital make-up of the electronic states", "method": {"name": "r²SCAN, with Löwdin's projections of the states", "program": "our DFT code", "known_error": "In our tests on 61 crystals, our DFT code and VASP agreed within 0.05 eV on a centre and 1 point on a share nine times in ten, but another choice of orbitals often changes a share by 10 to 60% of itself, and typically moves a centre by 0.1 eV, or by 0.3 for an early metal's d and 0.7 for a metal's p."}, "notes": ["Our DFT code projects the states on free atoms' orbitals, made orthogonal by Löwdin's method, and our own script averages over energy, so counts and shares are approximate.", "A shell's centre is the mean energy of the middle 80% of its filled states, over all its element's atoms, and its marks are the means around their 10% and 90% points. Its count includes its share of the bonds, so a formally empty shell has one too.", "Energies are from the Fermi level, and states are counted down to −12 eV, or −17 for Hf 5d, Sb 5s and Sb 5p. A shell may have gaps between its marks, so its centre is a mean and needn't be a level. Weight in a distant band can pull a mark far out, and the centre too.", "Densities of states are of both spins, and are converged to about 5%, except beside narrow peaks and in dips. Those at the Fermi level are averaged over about 0.1 eV, so beside a steep edge they take in its tail.", "The rest of the states lies in shells that aren't named, such as most elements' outer s, or in no orbital, as between the atoms. Most metals' empty p shells aren't projected on, so their neighbours' counts and shares take in part of that weight.", "These states are calculated without spin–orbit coupling, which would split Au 5d, Hf 5d and Sb 5p."], "structure": {"cell": {"a": 4.987, "b": 10.207, "c": 4.956, "beta": 93.47}, "sites": [["Hf", "4g", 0, 0.3361, 0], ["Hf", "4h", 0, 0.1625, 0.5], ["Au", "2a", 0, 0, 0], ["Sb", "2d", 0, 0.5, 0.5]], "relaxed_in": "r²SCAN", "starting_structure": "a calculated one from the Alexandria database"}, "values": {"filled_shells": {"Hf 5d": {"electrons_per_atom": 3.1, "centre_eV": -1.93, "lower_mark_eV": -5.5, "upper_mark_eV": -0.5}, "Au 5d": {"electrons_per_atom": 9.5, "centre_eV": -5.2, "lower_mark_eV": -5.7, "upper_mark_eV": -3.6}, "Sb 5s": {"electrons_per_atom": 1.5, "centre_eV": -10.48, "lower_mark_eV": -11.1, "upper_mark_eV": -5.6}, "Sb 5p": {"electrons_per_atom": 3.6, "centre_eV": -3.93, "lower_mark_eV": -6.3, "upper_mark_eV": -1.2}}, "states_at_the_fermi_level_per_eV_per_atom": 0.51, "mean_states_per_eV_per_atom_in_ranges_from_the_fermi_level": {"−1.5 to 0 eV": 0.92, "−0.3 to 0 eV": 0.59, "0 to 0.3 eV": 0.52, "0 to 1.5 eV": 0.77}, "shares_at_the_fermi_level_percent": {"Hf 5d": 80, "Sb 5p": 4, "Au 5d": 2, "the rest": 15}, "states_at_the_fermi_level_per_eV_per_atom_of_its_element": {"Hf 5d": 0.61, "Au 5d": 0.049, "Sb 5s": 0.008, "Sb 5p": 0.11}}, "ground_state": {"method": "r²SCAN", "program": "our DFT code", "energy_above_hull_meV_per_atom": 96, "magnetic_order": "none"}, "notes_on_the_results": {"notes": ["Within 1.5 eV of the Fermi level the density of states, per eV and atom and averaged over about 0.1 eV, is highest (1.58) at −0.90 eV. It stays above half of that from −1.38 to −0.63 eV. Within 1.5 eV of the Fermi level it is lowest (0.48) at +0.35 eV."]}, "run_times": {"this_property": ["Our DFT code, r²SCAN single point with density of states (6 atoms, 448 k-points, 2,925-point k-mesh for the density of states): 45 s on 16 vCPUs (Intel Xeon)."]}}